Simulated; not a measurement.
{"formula": "SnSO4", "space_group": "Pnma", "property": "lattice thermal conductivity", "of": {"temperature_K": 300}, "method": {"name": "the phonons' Boltzmann equation with three-phonon, four-phonon and isotope scattering, and wave-like tunnelling between branches, on forces from r²SCAN+rVV10", "program": "The DFT code, phono3py 4.13 and FourPhonon 1.3, with our own scripts for the force constants", "known_error": "In our tests near 300 K, some in PBEsol, crystals that were too anharmonic for this method or had imaginary modes came out at 0.3 to 4 times the measured value."}, "notes": ["Wavevectors q are in the reciprocal axes of the conventional cell.", "The values leave out spin–orbit coupling.", "The remaining notes are on the crystal's structure and ground state.", "The gap in r²SCAN+rVV10 is typically 20 to 30% too narrow, by our tests."], "caution": "Some of these results are doubtful; see the notes after them.", "values": {"conductivity_W_per_m_K": null}, "structure": {"cell": {"a": 8.75, "b": 5.339, "c": 7.093}, "sites": [["Sn", "4c", 0.2153, 0.25, 0.2167], ["S", "4c", 0.0775, 0.25, 0.6767], ["O", "4c", 0.2014, 0.25, 0.5317], ["O", "4c", 0.4244, 0.25, 0.9036], ["O", "8d", 0.1002, 0.0229, 0.7963]], "relaxed_in": "r²SCAN+rVV10", "starting_structure": "a calculated one from the Materials Project"}, "ground_state": {"method": "r²SCAN+rVV10", "program": "dft", "energy_above_hull_meV_per_atom": 54, "magnetic_order": "none"}, "notes_on_the_results": {"notes": ["The conductivity isn't settled, since the calculation gives its phonons a mean width of 8.5% of their frequencies, which is too wide for the method, whose limit is 8%. That width may be the method's error, since the crystal has stiff bonds, with phonons up to 1241 cm⁻¹, and where such bonds swing, as in a molecular ion, this method can overstate four-phonon scattering. Without four-phonon scattering, whose calculated rates are unsure once they are so high, the mean width would be 4.4%. The fitted force constants give no imaginary phonon.", "Much of the heat would pass by tunnelling between modes, which this method overestimates in a crystal of weakly bound layers, chains or molecules. The solution itself came to 0.84 W/(m K), as a mean over directions. That and the figures below may be far off, and count as no values. In our tests, crystals that were too anharmonic mostly came out at 0.4 to 0.9 times their measured conductivities, but CuI at 4 times. The force constants were fitted to the forces in 58 randomly displaced supercells, with Born charges found by perturbation theory with r²SCAN.", "By direction, the solution came to 0.75 W/(m K) along a, 1.03 along b and 0.73 along c. The lowest isn't settled, since much of it is tunnelling between modes, which this method overestimates across weakly bound layers or chains.", "The heat capacity is 2.04 MJ/(m³ K). In displacements as large as classical thermal motion's, the cubic forces are 13% of the harmonic ones. The strongest bonds set that figure, which says little of a loosely held atom. Over all the modes, most of which carry little heat, the phonons' widths are on average 8.5% of their frequencies, and would be 4.4% without four-phonon scattering. Four-phonon collisions make 33% of the scattering of those that carry the heat.", "Half of the heat is carried by phonons below 40 cm⁻¹, and nine tenths below 260, in a spectrum that reaches 1241 and whose widest gap runs from 657 to 972. Half is carried by free paths of over 3.7 nm, in modes that hold 1.7% of the heat capacity. Half is carried by phonons that are faster than 1.7 km/s, and half by those that live longer than 2.1 ps. These medians follow whichever modes still carry the heat, so more scattering can raise them.", "By frequency, in steps of 100 cm⁻¹ from zero, the shares of the heat are 80, 8, 3, 0, 4 and 1%, with 4% above 600. By branch, counted from the lowest at each wavevector, the first 6 carry 16, 26, 14, 7, 3 and 2%, and the other 66 together 32%.", "These are the 8 modes with the largest shares of the heat on this mesh of 315 wavevectors, each with its number of equivalent wavevectors, its frequency, speed and lifetime, and their joint share: branch 2 at q = (0, 1/9, 0), ×2, 15 cm⁻¹, 2.2 km/s, 37 ps, 5.0%; branch 2 at q = (0, 0, 1/7), ×2, 13 cm⁻¹, 1.8 km/s, 39 ps, 3.5%; branch 3 at q = (0, 1/9, 1/7), ×4, 35 cm⁻¹, 3.4 km/s, 5.3 ps, 3.0%; branch 2 at q = (1/5, 1/9, 1/7), ×8, 26 cm⁻¹, 2.0 km/s, 8.3 ps, 3.0%; branch 4 at q = (1/5, 1/9, 0), ×4, 40 cm⁻¹, 3.5 km/s, 3.8 ps, 2.4%; branch 3 at q = (0, 0, 1/7), ×2, 19 cm⁻¹, 2.6 km/s, 12 ps, 2.2%; branch 2 at q = (1/5, 0, 1/7), ×4, 21 cm⁻¹, 2.2 km/s, 8.4 ps, 2.0%; branch 1 at q = (1/5, 1/9, 1/7), ×8, 16 cm⁻¹, 2.1 km/s, 4.6 ps, 1.8%. The modes nearest Γ also stand for the longer waves that the mesh misses, so their shares, and those of the lowest frequencies, depend on the mesh. The four-phonon rates are sampled at random, so the lifetime and share of a mode that is scattered mostly that way can be far off.", "It would be 38% higher without four-phonon scattering, the same with one isotope of each element, and the same by relaxation times, which treat every collision as resisting the flow. Tunnelling between modes gives 40% of it, or 0.34 W/(m K), which is left out of the shares of the heat above. Our own correction for the longest sound waves, which phono3py's mesh samples poorly, gives 7% of the conductivity. In grains of 100 nm, whose walls scatter every phonon, it is 0.79 W/(m K), or 94% as much. Of the heat in those grains, tunnelling aside, half is carried below 42 cm⁻¹ and nine tenths below 421, and the lowest three branches carry 52%. Tunnelling isn't calculated again for the mean values without four-phonon scattering, with one isotope of each element and in grains, but is held at 0.34 W/(m K).", "By the fitted force constants, the lowest optical mode at Γ is 35 cm⁻¹, moving the atoms mostly along c, with 80% of its kinetic energy on Sn and 14% on O; and the lowest mode of the waves that double the cell, at q = (1/2, 0, 0), is 28 cm⁻¹, moving the atoms mostly along c, with 70% of its kinetic energy on Sn and 20% on O. Under 40 cm⁻¹ the fit can be off by tens of cm⁻¹, and can hide a weak instability.", "At 300 K its phonons are strongly damped. Heat then also shifts their frequencies, which is left out, and can change the value by a third or more. The widths and the four-phonon share may be too high, and the conductivity too low, since the crystal has stiff bonds, with phonons up to 1241 cm⁻¹, and where such bonds swing, as in a molecular ion, this method can overstate four-phonon scattering.", "A separate calculation of its harmonic spectrum, by frozen waves, found no imaginary mode at its own wavevectors.", "The remaining notes are on the crystal's structure and ground state.", "The crystal's relaxation began in space group P2_1/c with 24 atoms in the primitive cell, and ended within 0.03 Å of the higher symmetry of space group Pnma."]}, "run_times": {"this_property": ["Drawing of randomly displaced supercells: 2 s on 4 vCPUs (Intel Xeon).", "r²SCAN+rVV10 single point, 62 runs: from 8 s (72 atoms, 4 k-points) to 32 s (120 atoms, 6 k-points) on 16 vCPUs (AMD EPYC), summing to 16 min.", "r²SCAN DFPT permittivity and Born charges with their ground state (24 atoms, 36 k-points, further k-points of its own for the field's response): 22 s on 16 vCPUs (AMD EPYC).", "phono3py and FourPhonon, phonon Boltzmann transport with three-phonon scattering and randomly sampled four-phonon processes, after a fit of force constants to given forces (24 atoms, 315 three-phonon q-points): 11 min on 16 vCPUs (Intel Xeon).", "Together these used 7.3 vCPU-hours."]}}